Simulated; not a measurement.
{"property": "migration barrier of a dopant or an impurity", "host": "Ir", "host_structure": "fcc", "guest": "Ta", "defect": "Ta on a site of Ir, paired with a vacancy of Ir", "definition": "The highest point of the lowest path that was found on which the guest can travel without end in at least one direction, counted from the defect's lowest form (a form is a relaxed local minimum). As for diffusion in equilibrium, the path needn't pass through that form, though a guest that starts there has to get out of it first. Only paths on which the vacancy stays within 3.9 Å of the guest's site count, so the path has any way that the vacancy needs round the guest as well as their exchange. It leaves out the energy to form the vacancy.", "method": "Plane-wave PAW DFT in our DFT code, on the host's r²SCAN lattice, with the supercell fixed and all atoms free. Forms were relaxed from many starts and joined by climbing-image elastic bands, in r²SCAN at 420 eV, in 108 sites with 2×2×2 k-points. In all it took 7 relaxations and 8 bands in r²SCAN. r²SCAN's barrier is from single points on the deciding structures, at 520 eV with 4×4×4 k-points. It has no spin polarisation. There is no zero-point, thermal, spin–orbit or added dispersion term.", "known_errors": "r²SCAN missed 10 measured activation energies of solutes in Cu and Al by 0.23 eV on average (at worst 0.56 too low). No other host was checked. The search can miss a lower form or path. A second one, with other random starts and twice the effort, moved 3 of 97 barriers by over 0.1 eV. VASP, on the same structures, came within 0.02 eV of 18 r²SCAN barriers of closed-shell defects in hosts with a gap, on average, and 0.11 at worst.", "migration_barrier_eV": {"r2SCAN": 2.62}, "r2SCAN_barrier_is_for_travel": "in all three dimensions", "highest_hop_in_which_the_guest_moves": {"top_over_the_lowest_form_eV": {"r2SCAN": 2.39}, "top_over_its_own_lower_end_in_r2SCAN_as_relaxed_eV": 2.33}, "diffusion_by_thermal_vacancies": {"about": "The activation energy is the formation energy, less the binding (positive if they attract), plus the migration barrier, all in r²SCAN.", "r2SCAN_vacancy_formation_eV": 1.58, "r2SCAN_binding_of_the_lowest_pair_eV": -0.13, "r2SCAN_activation_energy_eV": 4.33}, "directions": {"about": "These are r²SCAN's as relaxed, and those by extent count from form A. Directions and planes are in the conventional cell, and stand for their equivalents, which together may span more dimensions than one path does. All but the lowest had a lighter search, and so are upper bounds.", "r2SCAN_barriers_by_extent_of_travel_eV": {"in all three dimensions": 2.75}}, "path": {"about": "Structures and energies here are r²SCAN's as relaxed, before the final single points, and energies count from form A. A letter stands for all of a form's copies by symmetry, and a hop may be taken either way. Up to five of the lowest forms are listed, with those on the path. Other atoms than those named may lie well off their sites.", "forms": {"A": {"r2SCAN_energy_eV": 0.0, "is": "Ta on a site of Ir, with a site of Ir empty 2.7 Å from its own. Nearest to the guest are 11 Ir at 2.67 to 2.78 Å."}, "B": {"r2SCAN_energy_eV": 0.05, "is": "Ta on a site of Ir, with a site of Ir empty 3.8 Å from its own. Nearest to the guest are 12 Ir at 2.71 to 2.74 Å."}}, "hops": [{"hop": 1, "between": ["A", "B"], "largest_moves": "Ir by 2.7 Å", "r2SCAN_energies_along_it_eV": [0.0, 0.5, 2.11, 2.75, 2.34, 1.32, 0.54, 0.05], "is_the_highest": true}, {"hop": 2, "between": ["A", "A"], "largest_moves": "Ta by 2.5 Å", "r2SCAN_energies_along_it_eV": [0.0, 0.5, 1.75, 2.33, 1.67, 0.49, 0.0]}], "a_sequence_of_hops_that_repeats": [1, 1, 2], "at_the_highest_saddle": "Nearest to the guest are 12 Ir at 2.68 to 2.97 Å."}, "r2SCAN_as_relaxed_by_sites_in_the_supercell_eV": {"108": 2.75}, "structures": {"about": "The cells are the host's r²SCAN ones. The atoms are those within 4.5 Å of the guest, in Å from it, as r²SCAN relaxed them. The saddle needn't lie beside the lowest form.", "space_group": "Fm-3m (225)", "conventional_cell_ang": [[3.844, 0.0, 0.0], [0.0, 3.844, 0.0], [0.0, 0.0, 3.844]], "supercell_ang": [[0.0, 0.0, 11.533], [11.533, 0.0, 0.0], [0.0, 11.533, 0.0]], "lowest_form": ["Ta 0.00 0.00 0.00", "Ir 1.86 -0.04 1.92", "Ir -0.04 1.86 1.92", "Ir 1.86 -0.04 -1.92", "Ir -0.04 1.86 -1.92", "Ir 1.86 -1.97 0.00", "Ir -1.97 1.86 0.00", "Ir -0.07 -1.99 1.91", "Ir -1.99 -0.07 1.91", "Ir -0.07 -1.99 -1.92", "Ir -1.99 -0.07 -1.92", "Ir -1.97 -1.97 0.00", "Ir 3.75 -0.04 0.00", "Ir -0.04 3.75 0.00", "Ir -0.06 -0.06 3.84", "Ir -0.06 -0.06 -3.84", "Ir -0.06 -3.91 0.00", "Ir -3.91 -0.06 0.00"], "highest_saddle": ["Ta 0.00 0.00 0.00", "Ir -0.07 1.85 -1.93", "Ir -0.07 1.85 1.93", "Ir 1.90 -1.91 0.00", "Ir -1.99 1.85 0.00", "Ir 1.81 -0.10 -2.04", "Ir 1.81 -0.10 2.04", "Ir -0.07 -1.99 -1.92", "Ir -0.07 -1.99 1.92", "Ir -2.00 -0.08 1.91", "Ir -2.00 -0.08 -1.91", "Ir -1.98 -1.99 0.00", "Ir 2.82 0.95 0.00", "Ir -0.06 3.74 0.00", "Ir -0.10 -0.08 -3.86", "Ir -0.10 -0.08 3.86", "Ir -0.08 -3.91 0.00", "Ir -3.95 -0.08 0.00"]}, "warnings_in_any_run_including_those_set_aside": {"cutoff_below_recommended": "The cutoff of 420 eV is below the recommended 500 eV."}, "run_times": ["a stretch of the search, which is many r²SCAN relaxations and elastic bands, in our DFT code, 2 runs (107 atoms): 866 to 6,401 s each on 16 vCPUs (AMD EPYC).", "r²SCAN single point, at the higher cutoff and on the finer mesh, in our DFT code, 4 runs (107 atoms): 604 to 642 s each on 16 vCPUs (AMD EPYC).", "r²SCAN relaxation and single point of a cell without the pair, in our DFT code, 3 runs (107 to 108 atoms): 458 to 653 s each on 16 vCPUs (AMD EPYC)."]}